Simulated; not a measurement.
{"formula": "Li2O2", "space_group": "P-62m", "property": "elastic stiffness", "method": {"name": "r²SCAN, from the stresses under strains of about 1% with the atoms relaxed, at 0 K", "program": "dft", "known_error": "In our tests of r²SCAN on semiconductors and insulators without moments, the bulk modulus was typically 6% from the measured one (167 crystals), and the shear modulus 4%, mostly too high (57)."}, "notes": ["The constants are the independent ones, in Voigt's notation, with x along a and y in the plane of a and b.", "The first three moduli are a polycrystal's, as Hill's means of Reuss's and Voigt's bounds, and they give the sound speeds and the Debye temperature. The hydrostatic bulk modulus is a single crystal's, in the limit of zero pressure. The minimum conductivity is Cahill's estimate of what vibrations alone would carry in the same solid fully disordered, at high temperature, and isn't the crystal's.", "An elastically stable crystal can still have unstable vibrations.", "The remaining notes are on the crystal's structure and ground state.", "The gap in r²SCAN is typically 20 to 30% too narrow, by our tests."], "caution": "Some of these results are doubtful; see the notes after them.", "values": {"bulk_modulus_GPa": 82.3, "shear_modulus_GPa": 47.5, "young_modulus_GPa": 120, "poisson_ratio": 0.26, "elastically_stable": true, "elastic_constants_GPa": {"C11": 181, "C12": 50.0, "C13": 6.0, "C33": 256, "C44": 20.5}, "density_g_per_cm3": 2.37, "hydrostatic_bulk_modulus_GPa": 82.1, "bulk_modulus_bounds_GPa": [82.1, 82.4], "shear_modulus_bounds_GPa": [36.7, 58.3], "universal_anisotropy_index": 3.0, "bulk_over_shear_modulus": 1.73, "young_moduli_along_x_y_z_GPa": [167, 167, 256], "linear_compressibilities_along_x_y_z_per_TPa": [4.24, 4.24, 3.7], "longitudinal_sound_speed_km_per_s": 7.84, "transverse_sound_speed_km_per_s": 4.48, "mean_sound_speed_km_per_s": 4.97, "debye_temperature_K": 739, "minimum_lattice_thermal_conductivity_W_per_m_K": 2.3}, "measured": ["Measured on Li2O2 (P63/mmc): bulk modulus 94.77 GPa (powder, synchrotron XRD in a diamond anvil cell to 57 GPa).", "Measured on Li2O2 (P63/mmc): density 2.3 g/cm³.", "Measured on Li2O2 (hexagonal, P63/mmc): density 2.31 g/cm³ (298 K).", "Measured on Li2O2 (P63/mmc): density 2.31 g/cm³."], "structure": {"cell": {"a": 5.306, "c": 3.953}, "sites": [["Li", "3f", 0.311, 0, 0], ["Li", "3g", 0.6449, 0, 0.5], ["O", "2e", 0, 0, 0.3097], ["O", "4h", "1/3", "2/3", 0.1917]], "relaxed_in": "r²SCAN", "starting_structure": "a guess, made by putting other elements into another crystal's structure, and relaxing or resizing it with learned potentials"}, "ground_state": {"method": "r²SCAN", "program": "dft", "energy_above_hull_meV_per_atom": 14, "magnetic_order": "none"}, "notes_on_the_results": {"notes": ["The crystal is so anisotropic that its polycrystal's shear modulus, and what follows from that, is only a rough guide.", "The remaining notes are on the crystal's structure and ground state.", "The crystal lies 14 meV per atom above another structure of this formula, one from the Materials Project in space group P6_3/mmc."]}, "run_times": {"this_property": ["r²SCAN relaxation in a fixed cell for the elastic constants, 2 runs (12 atoms, 288 k-points, 3 steps): 13 to 14 s each on 4 vCPUs (AMD EPYC).", "r²SCAN relaxation in a fixed cell for the elastic constants, 2 runs (12 atoms, 288 k-points, 4 steps): 8 to 15 s each on 16 vCPUs (AMD EPYC).", "Together these used 7.9 vCPU-minutes."]}}